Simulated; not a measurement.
{"formula": "Ca5InAl5", "space_group": "P-6m2", "property": "orbital make-up of the electronic states", "method": {"name": "r²SCAN, with Löwdin's projections of the states", "program": "our DFT code", "known_error": "In our tests on 61 crystals, our DFT code and VASP agreed within 0.05 eV on a centre and 1 point on a share nine times in ten, but another choice of orbitals often changes a share by 10 to 60% of itself, and typically moves a centre by 0.1 eV, or by 0.3 for an early metal's d and 0.7 for a metal's p."}, "notes": ["Our DFT code projects the states on free atoms' orbitals, made orthogonal by Löwdin's method, and our own script averages over energy, so counts and shares are approximate.", "A shell's centre is the mean energy of the middle 80% of its filled states, over all its element's atoms, and its marks are the means around their 10% and 90% points. Its count includes its share of the bonds, so a formally empty shell has one too.", "Energies are from the Fermi level, and states are counted down to −17 eV. A shell may have gaps between its marks, so its centre is a mean and needn't be a level. Weight in a distant band can pull a mark far out, and the centre too.", "Densities of states are of both spins, and are converged to about 5%, except beside narrow peaks and in dips. Those at the Fermi level are averaged over about 0.1 eV, so beside a steep edge they take in its tail.", "The rest of the states lies in shells that aren't named, such as most elements' outer s, or in no orbital, as between the atoms. Most metals' empty p shells aren't projected on, so their neighbours' counts and shares take in part of that weight.", "The empty d shell of Ca is projected on for the shares, and not for the counts.", "The d shell of Ca is wide enough to take in part of the neighbours' states, so its weight at the Fermi level can be too high.", "These states are calculated without spin–orbit coupling, which would split In 5p."], "values": {"filled_shells": {"In 5s": {"electrons_per_atom": 1.6, "centre_eV": -5.02, "lower_mark_eV": -5.7, "upper_mark_eV": -2.8}, "In 5p": {"electrons_per_atom": 3.4, "centre_eV": -0.94, "lower_mark_eV": -2.4, "upper_mark_eV": -0.2}, "Al 3p": {"electrons_per_atom": 2.7, "centre_eV": -2.57, "lower_mark_eV": -6.4, "upper_mark_eV": -0.6}}, "states_at_the_fermi_level_per_eV_per_atom": 0.43, "mean_states_per_eV_per_atom_in_ranges_from_the_fermi_level": {"−1.5 to 0 eV": 0.56, "−0.3 to 0 eV": 0.57, "0 to 0.3 eV": 0.45, "0 to 1.5 eV": 0.47}, "shares_at_the_fermi_level_percent": {"Ca 3d": 37, "Al 3p": 31, "In 5p": 20, "the rest": 12}, "states_at_the_fermi_level_per_eV_per_atom_of_its_element": {"Ca 3d": 0.36, "In 5s": 0.014, "In 5p": 0.94, "Al 3p": 0.3}}, "structure": {"cell": {"a": 5.588, "c": 10.358}, "sites": [["Ca", "1a", 0, 0, 0], ["Ca", "2h", "1/3", "2/3", 0.3272], ["Ca", "2i", "2/3", "1/3", 0.1881], ["In", "1c", "1/3", "2/3", 0], ["Al", "2g", 0, 0, 0.2944], ["Al", "3k", 0.8294, 0.1706, 0.5]], "relaxed_in": "r²SCAN", "starting_structure": "a calculated one, made by putting other elements into a structure from the Materials Project or the Crystallography Open Database and relaxing it with the learned potential PET-OMat"}, "ground_state": {"method": "r²SCAN", "program": "our DFT code", "energy_above_hull_meV_per_atom": 11, "magnetic_order": "none"}, "notes_on_the_results": {"notes": ["Within 1.5 eV of the Fermi level the density of states, per eV and atom and averaged over about 0.1 eV, is highest (0.76) at +1.05 eV. Within 1.5 eV of the Fermi level it is lowest (0.17) at +0.50 eV."]}, "run_times": {"this_property": ["Our DFT code, r²SCAN single point with density of states, 2 runs (11 atoms, 256 k-points, 1,372-point k-mesh for the density of states): 17 to 21 s each on 16 vCPUs (AMD EPYC).", "Of these, the runs added for the analysis of the shells (methods run: r²SCAN) used 4.5 vCPU-minutes.", "Of these, the runs added for the analysis of the Fermi level (methods run: r²SCAN) used 5.6 vCPU-minutes.", "A calculation may also rest on runs that weren't added for it."]}}